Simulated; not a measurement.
{"formula": "BaU2B2O10", "space_group": "C2/m", "property": "orbital make-up of the electronic states", "method": {"name": "r²SCAN, with Löwdin's projections of the states", "program": "our DFT code", "known_error": "In our tests on 61 crystals, our DFT code and VASP agreed within 0.05 eV on a centre and 1 point on a share nine times in ten, but another choice of orbitals often changes a share by 10 to 60% of itself, and typically moves a centre by 0.1 eV, or by 0.3 for an early metal's d and 0.7 for a metal's p."}, "notes": ["Our DFT code projects the states on free atoms' orbitals, made orthogonal by Löwdin's method, and our own script averages over energy, so counts and shares are approximate.", "A shell's centre is the mean energy of the middle 80% of its filled states, over all its element's atoms, and its marks are the means around their 10% and 90% points. Its count includes its share of the bonds, so a formally empty shell has one too.", "What a shell has below the lowest energy that is counted, as in the 2s bands of N, O and F, is left out, so its count can be short.", "Energies are from the valence-band top, and states are counted down to −12 eV, or −17 for Ba 5p. A shell may have gaps between its marks, so its centre is a mean and needn't be a level. Weight in a distant band can pull a mark far out, and the centre too.", "In reality the 5f states of U are much changed by spin–orbit coupling and by correlation, which are left out, so their figures are only a rough guide.", "The shares of the highest filled and the lowest empty state are means over any states that are degenerate with them. Those within 0.3 eV can differ, since a flatter band nearby can outweigh that state.", "The rest of the states lies in shells that aren't named, such as most elements' outer s, or in no orbital, as between the atoms. Most metals' empty p shells aren't projected on, so their neighbours' counts and shares take in part of that weight.", "The empty d shell of Ba is projected on for the shares, and not for the counts.", "The d shells of Ba and U are wide enough to take in part of the neighbours' states, so their weight in the filled states can be too high.", "These states are calculated without spin–orbit coupling, which would split Ba 5p.", "The remaining notes are on the crystal's structure and ground state.", "Where empty 5f levels set the gap, that in r²SCAN can be far narrower than a hybrid functional's, and we haven't tested it against measurement.", "With spin–orbit coupling a gap in r²SCAN is usually too narrow, so it needn't be nearer the real one than the gap without."], "structure": {"cell": {"a": 17.19, "b": 8.608, "c": 6.742, "beta": 99.89}, "sites": [["Ba", "4i", 0.1471, 0, 0.5314], ["U", "2a", 0, 0, 0], ["U", "2b", 0, 0.5, 0], ["U", "4i", 0.385, 0, 0.4266], ["B", "4i", 0.2067, 0, 0.1073], ["B", "4i", 0.3119, 0, 0.8936], ["O", "4g", 0, 0.2739, 0], ["O", "4i", 0.0121, 0, 0.7353], ["O", "4i", 0.1273, 0, 0.1078], ["O", "4i", 0.2328, 0, 0.9229], ["O", "4i", 0.256, 0, 0.2852], ["O", "4i", 0.3234, 0, 0.7008], ["O", "4i", 0.3719, 0, 0.055], ["O", "4i", 0.4914, 0, 0.6894], ["O", "8j", 0.1146, 0.289, 0.5782]], "relaxed_in": "r²SCAN", "starting_structure": "a calculated one from the Open Quantum Materials Database"}, "values": {"filled_shells": {"Ba 5p": {"electrons_per_atom": 5.9, "centre_eV": -10.19, "lower_mark_eV": -10.7, "upper_mark_eV": -8.9}, "U 6d": {"electrons_per_atom": 1.7, "centre_eV": -3.21, "lower_mark_eV": -5.1, "upper_mark_eV": -1.9}, "U 5f": {"electrons_per_atom": 2.5, "centre_eV": -1.76, "lower_mark_eV": -3.3, "upper_mark_eV": -0.4}, "B 2p": {"electrons_per_atom": 1.0, "centre_eV": -4.36, "lower_mark_eV": -7.0, "upper_mark_eV": -2.4}, "O 2p": {"electrons_per_atom": 4.6, "centre_eV": -2.38, "lower_mark_eV": -5.2, "upper_mark_eV": -0.6}}, "shares_within_0.3_eV_of_the_valence_band_top_percent": {"O 2p": 76, "U 5f": 16, "Ba 5d": 1, "the rest": 7}, "shares_within_0.3_eV_of_the_conduction_band_bottom_percent": {"U 5f": 98, "O 2p": 1, "the rest": 1}, "shares_of_the_highest_filled_state_percent": {"O 2p": 79, "U 5f": 14, "the rest": 6}, "shares_of_the_lowest_empty_state_percent": {"U 5f": 99}}, "ground_state": {"method": "r²SCAN", "program": "our DFT code", "energy_above_hull_meV_per_atom": 0, "magnetic_order": "none"}, "notes_on_the_results": {"notes": ["The highest energy at which Ba 5p holds most of the states is −9.56 eV, and the next band begins 1.65 eV above that."]}, "run_times": {"this_property": ["Our DFT code, r²SCAN single point with density of states, 2 runs (30 atoms, 4×4×4 k-mesh, 576-point k-mesh for the density of states): 2.2 to 2.5 min each on 16 vCPUs (Intel Xeon).", "Of these, the runs added for the analysis of the shells (methods run: r²SCAN) used 36 vCPU-minutes.", "Of these, the runs added for the analysis of the band edges (methods run: r²SCAN) used 41 vCPU-minutes.", "A calculation may also rest on runs that weren't added for it."]}}